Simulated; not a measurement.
{"formula": "MoAuAl2", "space_group": "P4/mmm", "property": "magnetic ground state among collinear orders", "method": {"name": "r²SCAN", "program": "dft", "known_error": "On metals with no moment on V to Ni or in an f shell in our tests, it told rightly whether a magnet has a net moment or is an antiferromagnet in 4 of 7, gave moments to 7 of 18 that have no magnetic order, and made weak magnets' moments several times too large. Its competing phases and elements may have used any of our builds. Put on one zero, their energies agreed within 0.13 meV per atom in nine of ten, but about one magnetic run in fifty ended in another state."}, "notes": ["The moments are spins alone, and a site's is that within a sphere whose radius is about 0.4 of its atom's shortest bond.", "The values with spin–orbit coupling rest on a further run, with no atom moved and the spins started along c. All the others leave it out.", "r²SCAN can give a metal moments that are too large, or that the real one lacks, and can choose the wrong order."], "caution": "Some of these results are doubtful; see the notes after them.", "values": {"magnetic_order": "antiferromagnetic", "kind_of_order_is_decided_in_this_method": true, "net_moment_μB_per_formula_unit": 0.0, "site_moments_μB": {"Mo": [0.63, -0.63]}, "with_spin_orbit": {"sizes_of_spin_moments_μB": {"Mo": 0.63}}, "without_it_on_the_same_k_points": {"sizes_of_spin_moments_μB": {"Mo": 0.63}}, "list_of_orders": [{"order": "the ground state's order (spins opposed in all of the Mo–Mo pairs at 3.51 Å and none at 4.17 Å)", "energy_meV_per_magnetic_atom": -18.4}, {"order": "spins opposed in half of the Mo–Mo pairs at 3.51 Å and none at 4.17 Å", "energy_meV_per_magnetic_atom": -12.9}, {"order": "parallel spins", "energy_meV_per_magnetic_atom": 0}, {"order": "spins opposed in all of the Mo–Mo pairs at 3.51 Å and half at 4.17 Å (0.5 μB on Mo)", "energy_meV_per_magnetic_atom": 31}]}, "structure": {"cell": {"a": 4.17, "c": 3.503}, "sites": [["Mo", "1a", 0, 0, 0], ["Au", "1c", 0.5, 0.5, 0], ["Al", "2e", 0, 0.5, 0.5]], "relaxed_in": "r²SCAN", "starting_structure": "a calculated one from the Alexandria database"}, "ground_state": {"method": "r²SCAN", "program": "dft", "energy_above_hull_meV_per_atom": 58}, "notes_on_the_results": {"notes": ["By their coarse meshes of k-points, the list's energies can be several meV off.", "Spins are opposed in all of the Mo–Mo pairs at 3.50 Å and in none at 4.17 Å. The spins form alternating (001) layers, 3.5 Å apart.", "This is the lowest state found from ten collinear starts. The list's distances and energies, per Mo, are from rougher runs with fewer k-points, on the structure relaxed from parallel spins. With the two compared states relaxed and with the full k-points, this state lies 17.6 meV per Mo below parallel spins. The list leaves out further states, from +37 up."]}}